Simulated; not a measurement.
{"formula": "Y3Ir2Ge3", "space_group": "Cmcm", "property": "surface energy and work function", "of": {"face": "(0 0 1)", "terminations": ["YGe, with Y at 2.00 Å beneath it as cut", "Y, with Ir at 0.12 Å beneath it as cut"]}, "method": {"name": "r²SCAN on a slab", "program": "dft", "known_error": "In our r²SCAN tests, work functions were 0.2 eV too low on average and up to 0.7 (37 faces of 16 crystals), and five elements' mean surface energies within 21% of measurement; compounds' are untested."}, "notes": ["The surface stress is rough: in our test on one face of a metal, it went from 0.8 to 1.9 N/m with the mesh and the thickness.", "The cut breaks 13.3 Y–Ge (3.04 to 3.07 Å), 13.3 Y–Y (3.50 to 3.77 Å), 8.9 Y–Ir (3.08 Å) and 4.4 Ir–Ge (2.58 Å) bonds per nm², for the two new faces together.", "The slab's two sides differ, so its energy and stress are their means, and any pair of numbers is in the order of the terminations.", "The slab is bare and stoichiometric. A learned potential (PET-OMat) chose its cut and starting positions, from which r²SCAN relaxed it, with its middle held. A reconstruction may have been missed, and no other thickness was tried.", "The values leave out spin–orbit coupling."], "structure": {"cell": {"a": 4.296, "b": 10.48, "c": 14.302}, "sites": [["Y", "4c", 0, 0.1409, 0.25], ["Y", "8f", 0, 0.415, 0.1099], ["Ir", "8f", 0, 0.2998, 0.6019], ["Ge", "4c", 0, 0.8411, 0.25], ["Ge", "8f", 0, 0.1254, 0.0355]], "relaxed_in": "r²SCAN", "starting_structure": "a calculated one from the Materials Cloud three-dimensional crystals database, as copied in the data set Massive Atomic Diversity", "slab": {"atoms": 16, "thickness_A": 14.3, "surface_cell": {"a": 4.3, "b": 5.66, "gamma": 67.7}}}, "values": {"mean_surface_energy_J_per_m2": 1.3, "work_function_eV": [3.43, 2.92], "mean_tensile_surface_stress_averaged_over_directions_N_per_m": 0.8, "outer_atoms_move_out_from_slab_middle_A": [{"Y": -0.07, "Ge": -0.07}, {"Y": -0.1}]}, "ground_state": {"method": "r²SCAN", "program": "dft", "energy_above_hull_meV_per_atom": 0, "magnetic_order": "none"}, "run_times": {"this_property": ["The learned potential PET-OMat, first guess at the structure, which DFT may not use (16 atoms): 12 s on 4 vCPUs (AMD EPYC).", "The learned potential PET-OMat, screening and relaxations of candidate slabs, 4 runs: from 35 s (at most 112 atoms, 1 face) to 5.7 min (at most 112 atoms, 14 faces) on 16 vCPUs, summing to 8.7 min.", "r²SCAN relaxation in a fixed cell, 3 runs (cell with vacuum): from 35 s (32 atoms, 27 k-points, 7 steps) to 2.5 min (80 atoms, 12 k-points, 12 steps) on 16 vCPUs (AMD EPYC), summing to 3.7 min.", "r²SCAN single point, 6 runs: from 27 s (32 atoms, 52 k-points, cell with vacuum) to 2.0 min (80 atoms, 24 k-points, cell with vacuum) on 16 vCPUs (AMD EPYC), summing to 5.9 min.", "Together these used 4.9 vCPU-hours.", "These runs were for 3 cuts of its faces together."]}}